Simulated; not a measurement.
{"formula": "Y2AuAl", "space_group": "P4/mmm", "property": "orbital make-up of the electronic states", "method": {"name": "r²SCAN, with Löwdin's projections of the states", "program": "our DFT code", "known_error": "In our tests on 61 crystals, our DFT code and VASP agreed within 0.05 eV on a centre and 1 point on a share nine times in ten, but another choice of orbitals often changes a share by 10 to 60% of itself, and typically moves a centre by 0.1 eV, or by 0.3 for an early metal's d and 0.7 for a metal's p."}, "notes": ["Our DFT code projects the states on free atoms' orbitals, made orthogonal by Löwdin's method, and our own script averages over energy, so counts and shares are approximate.", "A shell's centre is the mean energy of the middle 80% of its filled states, over all its element's atoms, and its marks are the means around their 10% and 90% points. Its count includes its share of the bonds, so a formally empty shell has one too.", "Energies are from the Fermi level, and states are counted down to −12 eV, or −17 for Y 4d and Al 3p. A shell may have gaps between its marks, so its centre is a mean and needn't be a level. Weight in a distant band can pull a mark far out, and the centre too.", "Densities of states are of both spins, and are converged to about 5%, except beside narrow peaks and in dips. Those at the Fermi level are averaged over about 0.1 eV, so beside a steep edge they take in its tail.", "The rest of the states lies in shells that aren't named, such as most elements' outer s, or in no orbital, as between the atoms. Most metals' empty p shells aren't projected on, so their neighbours' counts and shares take in part of that weight.", "The d shell of Y is wide enough to take in part of the neighbours' states, so its weight in the filled states and at the Fermi level can be too high.", "These states are calculated without spin–orbit coupling, which would split Au 5d."], "values": {"filled_shells": {"Y 4d": {"electrons_per_atom": 2.1, "centre_eV": -2.4, "lower_mark_eV": -5.4, "upper_mark_eV": -0.4}, "Au 5d": {"electrons_per_atom": 9.6, "centre_eV": -4.96, "lower_mark_eV": -5.4, "upper_mark_eV": -4.2}, "Al 3p": {"electrons_per_atom": 2.4, "centre_eV": -2.05, "lower_mark_eV": -5.0, "upper_mark_eV": -0.5}}, "states_at_the_fermi_level_per_eV_per_atom": 0.64, "mean_states_per_eV_per_atom_in_ranges_from_the_fermi_level": {"−1.5 to 0 eV": 0.55, "−0.3 to 0 eV": 0.57, "0 to 0.3 eV": 0.8, "0 to 1.5 eV": 0.9}, "shares_at_the_fermi_level_percent": {"Y 4d": 59, "Al 3p": 21, "Au 5d": 6, "the rest": 13}, "states_at_the_fermi_level_per_eV_per_atom_of_its_element": {"Y 4d": 0.76, "Au 5d": 0.17, "Al 3p": 0.54}}, "structure": {"cell": {"a": 5.118, "c": 3.599}, "sites": [["Y", "2e", 0, 0.5, 0.5], ["Au", "1a", 0, 0, 0], ["Al", "1c", 0.5, 0.5, 0]], "relaxed_in": "r²SCAN", "starting_structure": "a calculated one from the Alexandria database"}, "ground_state": {"method": "r²SCAN", "program": "our DFT code", "energy_above_hull_meV_per_atom": 88, "magnetic_order": "none"}, "notes_on_the_results": {"notes": ["Within 1.5 eV of the Fermi level the density of states, per eV and atom and averaged over about 0.1 eV, is highest (1.48) at +1.15 eV. Within 1.5 eV of the Fermi level it is lowest (0.42) at −0.40 eV.", "The remaining notes are on the crystal's structure and ground state.", "Another structure of this formula, one from Alexandria in space group Amm2, lies 57 meV per atom below the crystal."]}, "run_times": {"this_property": ["Our DFT code, r²SCAN single point with density of states (4 atoms, 490 k-points, 3,042-point k-mesh for the density of states): 13 s on 4 vCPUs (AMD EPYC)."]}}